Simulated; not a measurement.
{"series": "Ions by the loss of NHMe from MH(NHMe), in the gas", "what_changes": "the central atom, M", "about": "These values are gathered from the members' own records, and the series may have further members that aren't given here. A pair of members is compared in the methods that have both. The methods disagree on it if two put it in opposite orders, each by more than any stated margin, and it's otherwise too close to tell if one is within that margin. Signs are counted likewise. A percentage is null where the mean size is within the margin. Agreement between methods doesn't show that they're right.", "quantities": [{"quantity": "the threshold at 0 K of dissociative attachment, with the electron on what is lost, in eV", "methods_and_checks": ["A threshold is the least energy that an electron has to bring for the parts at rest, with no barrier or resonance calculated, and a negative one means that the step gives out energy. Single points in PySCF, in a triple-zeta basis with diffuse functions (quadruple zeta for CCSD(T)), on ωB97X-D3(BJ) structures, with a shared spin–orbit shift and, unless the value is vertical, zero-point energy. A member may never have been made. Each ion has the lowest form that any start reached. Other isomers weren't searched for, and may lie lower. Thresholds of attachment aren't checked against measurements."], "members": [{"member": "e⁻ + MgH(NHMe) → MgH + NHMe⁻", "ωB97M-V": 2.86, "PBE0-D3(BJ)": 2.7, "r²SCAN-D4": 2.66, "B2GP-PLYP-D3(BJ)": 2.83, "CCSD(T)": 2.84}, {"member": "e⁻ + AlH(NHMe) → AlH + NHMe⁻", "ωB97M-V": 2.2, "PBE0-D3(BJ)": 2.52, "r²SCAN-D4": 2.65, "B2GP-PLYP-D3(BJ)": 2.45, "CCSD(T)": 2.32}, {"member": "e⁻ + SiH(NHMe) → SiH + NHMe⁻", "ωB97M-V": 3.97, "PBE0-D3(BJ)": 3.91, "r²SCAN-D4": 3.86, "B2GP-PLYP-D3(BJ)": 3.93, "CCSD(T)": 3.89}, {"member": "e⁻ + SeH(NHMe) → SeH + NHMe⁻", "ωB97M-V": 1.77, "PBE0-D3(BJ)": 1.87, "r²SCAN-D4": 1.76, "B2GP-PLYP-D3(BJ)": 1.79, "CCSD(T)": 1.76}, {"member": "e⁻ + TeH(NHMe) → TeH + NHMe⁻", "ωB97M-V": 1.45, "PBE0-D3(BJ)": 1.55, "r²SCAN-D4": 1.44, "B2GP-PLYP-D3(BJ)": 1.5, "CCSD(T)": 1.46}], "agreement": {"margin": 0.05, "all methods": {"on_each_member's_sign": {"agree": 5, "disagree": 0}, "on_each_pair's_order": {"agree": 9, "disagree": 0, "too_close_to_tell": 1}}, "PBE0-D3(BJ) against ωB97M-V": {"on_each_member's_sign": {"agree": 5, "disagree": 0}, "on_each_pair's_order": {"agree": 10, "disagree": 0}, "mean_difference": 0.06, "mean_absolute_difference_as_percent_of_the_mean_size": 6.0, "mean_absolute_difference_in_changes_between_members_as_percent_of_their_mean_size": 18.3}, "r²SCAN-D4 against ωB97M-V": {"on_each_member's_sign": {"agree": 5, "disagree": 0}, "on_each_pair's_order": {"agree": 9, "disagree": 0, "too_close_to_tell": 1}, "mean_difference": 0.024, "mean_absolute_difference_as_percent_of_the_mean_size": 6.4, "mean_absolute_difference_in_changes_between_members_as_percent_of_their_mean_size": 22.8}, "B2GP-PLYP-D3(BJ) against ωB97M-V": {"on_each_member's_sign": {"agree": 5, "disagree": 0}, "on_each_pair's_order": {"agree": 10, "disagree": 0}, "mean_difference": 0.05, "mean_absolute_difference_as_percent_of_the_mean_size": 3.2, "mean_absolute_difference_in_changes_between_members_as_percent_of_their_mean_size": 10.8}, "CCSD(T) against ωB97M-V": {"on_each_member's_sign": {"agree": 5, "disagree": 0}, "on_each_pair's_order": {"agree": 10, "disagree": 0}, "mean_difference": 0.004, "mean_absolute_difference_as_percent_of_the_mean_size": 2.0, "mean_absolute_difference_in_changes_between_members_as_percent_of_their_mean_size": 7.0}}}, {"quantity": "the threshold at 0 K of dissociative ionisation, in eV", "methods_and_checks": ["A threshold is the least energy that an electron has to bring for the parts at rest, with no barrier or resonance calculated, and a negative one means that the step gives out energy. Single points in PySCF, in a triple-zeta basis with diffuse functions (quadruple zeta for CCSD(T)), on ωB97X-D3(BJ) structures, with a shared spin–orbit shift and, unless the value is vertical, zero-point energy. A member may never have been made. Each ion has the lowest form that any start reached. Other isomers weren't searched for, and may lie lower. The check that follows covers only the members that are marked as within it. On 16 measured thresholds of dissociative ionisation (of halomethanes, three hydrides and three carbonyls), ωB97M-V is off by a mean of 0.25 eV (2.1%), which passes the limit of 3% that was set beforehand, as do its trends."], "members": [{"member": "e⁻ + MgH(NHMe) → MgH⁺ + NHMe + 2 e⁻", "ωB97M-V": 10.1, "PBE0-D3(BJ)": 10.05, "r²SCAN-D4": 10.01, "B2GP-PLYP-D3(BJ)": 10.16, "CCSD(T)": 10.2}, {"member": "e⁻ + AlH(NHMe) → AlH⁺ + NHMe + 2 e⁻", "ωB97M-V": 10.79, "PBE0-D3(BJ)": 10.92, "r²SCAN-D4": 10.91, "B2GP-PLYP-D3(BJ)": 10.91, "CCSD(T)": 11.05}, {"member": "e⁻ + SiH(NHMe) → SiH⁺ + NHMe + 2 e⁻", "ωB97M-V": 12.08, "PBE0-D3(BJ)": 12.26, "r²SCAN-D4": 12.32, "B2GP-PLYP-D3(BJ)": 12.15, "CCSD(T)": 12.24}, {"member": "e⁻ + SeH(NHMe) → SeH⁺ + NHMe + 2 e⁻", "ωB97M-V": 11.93, "PBE0-D3(BJ)": 11.93, "r²SCAN-D4": 11.83, "B2GP-PLYP-D3(BJ)": 11.87, "CCSD(T)": 11.95}, {"member": "e⁻ + TeH(NHMe) → TeH⁺ + NHMe + 2 e⁻", "ωB97M-V": 10.91, "PBE0-D3(BJ)": 10.88, "r²SCAN-D4": 10.74, "B2GP-PLYP-D3(BJ)": 10.84, "CCSD(T)": 10.9}], "agreement": {"margin": 0.05, "all methods": {"on_each_member's_sign": {"agree": 5, "disagree": 0}, "on_each_pair's_order": {"agree": 9, "disagree": 1}}, "PBE0-D3(BJ) against ωB97M-V": {"on_each_member's_sign": {"agree": 5, "disagree": 0}, "on_each_pair's_order": {"agree": 9, "disagree": 0, "too_close_to_tell": 1}, "mean_difference": 0.046, "mean_absolute_difference_as_percent_of_the_mean_size": 0.7, "mean_absolute_difference_in_changes_between_members_as_percent_of_their_mean_size": 12.2}, "r²SCAN-D4 against ωB97M-V": {"on_each_member's_sign": {"agree": 5, "disagree": 0}, "on_each_pair's_order": {"agree": 9, "disagree": 1}, "mean_difference": 0.0, "mean_absolute_difference_as_percent_of_the_mean_size": 1.3, "mean_absolute_difference_in_changes_between_members_as_percent_of_their_mean_size": 20.4}, "B2GP-PLYP-D3(BJ) against ωB97M-V": {"on_each_member's_sign": {"agree": 5, "disagree": 0}, "on_each_pair's_order": {"agree": 9, "disagree": 1}, "mean_difference": 0.024, "mean_absolute_difference_as_percent_of_the_mean_size": 0.7, "mean_absolute_difference_in_changes_between_members_as_percent_of_their_mean_size": 10.0}, "CCSD(T) against ωB97M-V": {"on_each_member's_sign": {"agree": 5, "disagree": 0}, "on_each_pair's_order": {"agree": 9, "disagree": 1}, "mean_difference": 0.106, "mean_absolute_difference_as_percent_of_the_mean_size": 1.0, "mean_absolute_difference_in_changes_between_members_as_percent_of_their_mean_size": 13.3}}}, {"quantity": "the threshold at 0 K of dissociative attachment, with the electron on what remains, in eV", "methods_and_checks": ["A threshold is the least energy that an electron has to bring for the parts at rest, with no barrier or resonance calculated, and a negative one means that the step gives out energy. Single points in PySCF, in a triple-zeta basis with diffuse functions (quadruple zeta for CCSD(T)), on ωB97X-D3(BJ) structures, with a shared spin–orbit shift and, unless the value is vertical, zero-point energy. A member may never have been made. Each ion has the lowest form that any start reached. Other isomers weren't searched for, and may lie lower. Thresholds of attachment aren't checked against measurements."], "members": [{"member": "e⁻ + MgH(NHMe) → MgH⁻ + NHMe", "ωB97M-V": 2.41, "PBE0-D3(BJ)": 2.19, "r²SCAN-D4": 2.2, "B2GP-PLYP-D3(BJ)": 2.49, "CCSD(T)": 2.41}, {"member": "e⁻ + AlH(NHMe) → AlH⁻ + NHMe", "ωB97M-V": 2.53, "PBE0-D3(BJ)": 2.46, "r²SCAN-D4": 2.48, "B2GP-PLYP-D3(BJ)": 2.69, "CCSD(T)": 2.55}, {"member": "e⁻ + SiH(NHMe) → SiH⁻ + NHMe", "ωB97M-V": 3.23, "PBE0-D3(BJ)": 2.84, "r²SCAN-D4": 2.65, "B2GP-PLYP-D3(BJ)": 3.14, "CCSD(T)": 3.08}, {"member": "e⁻ + SeH(NHMe) → SeH⁻ + NHMe", "ωB97M-V": 0.08, "PBE0-D3(BJ)": 0.06, "r²SCAN-D4": -0.1, "B2GP-PLYP-D3(BJ)": 0.09, "CCSD(T)": 0.07}, {"member": "e⁻ + TeH(NHMe) → TeH⁻ + NHMe", "ωB97M-V": -0.13, "PBE0-D3(BJ)": -0.16, "r²SCAN-D4": -0.3, "B2GP-PLYP-D3(BJ)": -0.08, "CCSD(T)": -0.1}], "agreement": {"margin": 0.05, "all methods": {"on_each_member's_sign": {"agree": 4, "disagree": 1}, "on_each_pair's_order": {"agree": 10, "disagree": 0}}, "PBE0-D3(BJ) against ωB97M-V": {"on_each_member's_sign": {"agree": 5, "disagree": 0}, "on_each_pair's_order": {"agree": 10, "disagree": 0}, "mean_difference": -0.146, "mean_absolute_difference_as_percent_of_the_mean_size": 8.7, "mean_absolute_difference_in_changes_between_members_as_percent_of_their_mean_size": 10.1}, "r²SCAN-D4 against ωB97M-V": {"on_each_member's_sign": {"agree": 4, "disagree": 1}, "on_each_pair's_order": {"agree": 10, "disagree": 0}, "mean_difference": -0.238, "mean_absolute_difference_as_percent_of_the_mean_size": 14.2, "mean_absolute_difference_in_changes_between_members_as_percent_of_their_mean_size": 12.0}, "B2GP-PLYP-D3(BJ) against ωB97M-V": {"on_each_member's_sign": {"agree": 5, "disagree": 0}, "on_each_pair's_order": {"agree": 10, "disagree": 0}, "mean_difference": 0.042, "mean_absolute_difference_as_percent_of_the_mean_size": 4.7, "mean_absolute_difference_in_changes_between_members_as_percent_of_their_mean_size": 6.2}, "CCSD(T) against ωB97M-V": {"on_each_member's_sign": {"agree": 5, "disagree": 0}, "on_each_pair's_order": {"agree": 10, "disagree": 0}, "mean_difference": -0.022, "mean_absolute_difference_as_percent_of_the_mean_size": 2.5, "mean_absolute_difference_in_changes_between_members_as_percent_of_their_mean_size": 4.3}}}]}